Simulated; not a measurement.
{"property": "core-level binding energies and their shifts (XPS)", "surface": "bare Al(111)", "species": "What this step leaves on the surface.", "step": "Dissociative adsorption, on bare Al(111): B₂H₆ dissociates at its B–H bond", "equation": "B₂H₆ → H* + B₂H₅*", "notation": "A star marks what is bound to the surface.", "molecules": ["B₂H₆, diborane"], "structure_from": "r²SCAN+rVV10 in our DFT code relaxed it, after a search with a learned potential. In that functional the step's energy is +0.59 eV, where a negative one is downhill. That doesn't show that the step occurs, and the product may have lower forms.", "series": ["Core levels after a step on several surfaces: B₂H₆ dissociates at its B–H bond, changing the surface"], "slab": "The slab was cut from the bulk crystal, with 4 atomic layers. The lowest 2 are held at the bulk's places. Here its cell has 64 Al, 2 B and 6 H in all, on 1.10 nm², which makes 0.91 of the added species per nm².", "definition": "A binding energy is the energy that takes one electron out of that atom's core shell, with the other electrons relaxed and the nuclei held, as in the main line of an X-ray photoelectron spectrum (XPS). It counts from the Fermi level. For a shift from a gas, the clean face's work function is added. A shift is this line less the other, so that a positive one is a higher binding energy. Its initial-state part is the change in the depth of the shell's Kohn–Sham level without a hole, and its final-state part is the rest, which is negative where the hole is better screened. Satellites, multiplets and vibrations are left out.", "method": "Plane-wave PAW DFT in VASP 6.6.1, in r²SCAN, RPBE and PBEsol, all on that one structure, with a cutoff of 450 eV, real-space projectors, Gaussian smearing of 0.15 eV, a Γ-centred 3×3 mesh, and the Coulomb kernel cut off across the vacuum. The PAW files are Al_GW, B and H. Each energy is the difference of two self-consistent total energies, with and without the hole (ΔSCF). The hole is spherical and has no spin, and the rest of the core is frozen. The runs have no spin. The electron goes to the Fermi level. Our own classical correction, for a charge and its mirror image with the calculated dipole, takes out the repulsion of the hole's periodic images. Charges are Bader's, from critic2, and count the hole's own. They're only a rough guide to a shift, since a hole makes its atom's basin swell, and the border between two atoms of one element moves easily. So a species' gain of Bader electrons overstates what the hole draws from the slab, most of all where its atom is bonded to the surface. A bond here is a distance within about 0.4 Å of the sum of two covalent radii.", "scale": "The calculation gives only differences, so each functional is made to match one measured line of each element, which no shift depends on: B 1s at 199.98 eV in BCl3 gas (as given by Beach, 1985); Al 2p3/2 at 72.7 eV from the Fermi level in aluminium (as given by Preobrajenski et al., 2021).", "known_errors": "Our lab check was on faces of metals, clean and with atoms or small molecules. r²SCAN missed 19 measured shifts of the substrate's own top atoms by 0.07 eV on average, or 20% of their mean size (RPBE by 0.06 eV and PBEsol by 0.06 eV), and by 0.1 at most, and had the right sign in 15 of the 15 of 0.2 eV or more. It missed 34 binding energies by 0.20 eV on average, or 0.05% (RPBE by 0.26 eV and PBEsol by 0.27 eV), and by 0.7 at most. In a change of those from one species or surface to another it missed by 0.29 eV, or 23% of the changes' mean size. That met our own marks. It had no case like this one, with such a species on this sort of substrate, so these values' errors may be larger. On the molecules by which we chose the PAW files, r²SCAN's shifts differed on average from those of all-electron PySCF, whose whole core relaxes, by 0.10 eV for B (3%; 5 molecules; 0.12 eV in the final-state part alone) and 0.15 eV for Al (6%; 6 molecules; 0.09 eV in the final-state part alone). In tests on Al, Cu or Ru, a line moved by 0.02 eV on average and 0.07 at most with the holes twice as far apart, at the same coverage (6 holes, in PBEsol); by 0.01 eV on average and 0.02 at most with a finer k-mesh (6 holes, in PBEsol); by 0.04 eV on average and 0.14 at most with a cutoff of 600 eV and exact projectors (6 holes, in r²SCAN). At the top of a tall species the holes' distance moved one by 0.11 eV. No thicker slab of a metal was tested. No shift of a surface species from a free molecule was checked against measurements, and such a one also has the error of the face's vacuum level. The lines are for this coverage, and include the field of the species in the other cells. In three PBEsol tests outside metals, a quarter of the coverage moved a line by 0.14 to 0.37 eV, or 14 to 27% of the species' change to the vacuum level. A line also depends on its structure: bonds 0.02 Å shorter moved one molecule's Hf 4f by 0.22 eV.", "substrate": {"about": "Its own lines are of a hole in a supercell of 64 atoms of the bulk crystal, at the slab's calculated lattice. The scales' crystals have lattices of their own, so even a pure metal's line can differ a little from the one that sets its scale.", "binding_energy_eV": {"Al 2p3/2": {"r²SCAN": 72.65, "RPBE": 72.64, "PBEsol": 72.64}}, "clean_face's_work_function_eV": {"r²SCAN": 4.07, "RPBE": 3.97, "PBEsol": 4.1}, "work_function_with_the_species_in_r²SCAN_eV": 4.25}, "lines": [{"line": "B 1s", "atom": "B1", "which_is": "B in B2H5, bonded to 3 H and B, and to Al of the surface", "atoms_like_it_with_itself": 1, "bond_lengths_ang": {"H": [1.19, 1.32, 1.32], "B": [1.76], "surface Al": [2.17]}, "height_over_the_clean_face's_outermost_heavy_atom_ang": 2.5, "binding_energy_eV": {"r²SCAN": 189.12, "RPBE": 189.47, "PBEsol": 189.4}, "shifts": [{"from": "free B2H6's B bonded to 4 H and B", "eV": {"r²SCAN": -3.62, "RPBE": -3.67, "PBEsol": -3.51}, "initial-state_part_in_r²SCAN_eV": -0.05, "final-state_part_in_r²SCAN_eV": -3.57}], "in_r²SCAN": {"bader_charge_without_and_with_the_hole_e": [0.72, -0.6], "species'_gain_of_bader_electrons_with_the_hole": 0.79, "correction_for_the_hole's_images_already_included_eV": -0.01}}, {"line": "B 1s", "atom": "B2", "which_is": "B in B2H5, bonded to 4 H and B", "atoms_like_it_with_itself": 1, "bond_lengths_ang": {"H": [1.19, 1.19, 1.32, 1.32], "B": [1.76]}, "height_over_the_clean_face's_outermost_heavy_atom_ang": 3.6, "binding_energy_eV": {"r²SCAN": 189.51, "RPBE": 189.78, "PBEsol": 189.61}, "shifts": [{"from": "free B2H6's B bonded to 4 H and B", "eV": {"r²SCAN": -3.22, "RPBE": -3.36, "PBEsol": -3.3}, "initial-state_part_in_r²SCAN_eV": -0.13, "final-state_part_in_r²SCAN_eV": -3.09}], "in_r²SCAN": {"bader_charge_without_and_with_the_hole_e": [1.82, -0.21], "species'_gain_of_bader_electrons_with_the_hole": 0.81, "correction_for_the_hole's_images_already_included_eV": -0.03}}, {"line": "Al 2p3/2", "atom": "Al3", "which_is": "surface Al bonded to 6 Al, and to B of the species", "atoms_like_it_with_itself": 1, "bond_lengths_ang": {"Al": [2.8, 2.81, 2.85, 2.86, 3.0, 3.01], "species B": [2.17]}, "height_over_the_clean_face's_outermost_heavy_atom_ang": 0.3, "binding_energy_eV": {"r²SCAN": 72.54, "RPBE": 72.58, "PBEsol": 72.59}, "shifts": [{"from": "the substrate's own line", "eV": {"r²SCAN": -0.12, "RPBE": -0.06, "PBEsol": -0.06}, "initial-state_part_in_r²SCAN_eV": -0.17, "final-state_part_in_r²SCAN_eV": 0.05}], "in_r²SCAN": {"bader_charge_without_and_with_the_hole_e": [0.98, -0.46], "correction_for_the_hole's_images_already_included_eV": 0.0}}, {"line": "Al 2p3/2", "atom": "Al4", "which_is": "surface Al bonded to H and 9 Al", "atoms_like_it_with_itself": 1, "bond_lengths_ang": {"H": [1.82], "Al": "2.76 to 3.00"}, "height_over_the_clean_face's_outermost_heavy_atom_ang": 0.0, "binding_energy_eV": {"r²SCAN": 72.75, "RPBE": 72.78, "PBEsol": 72.78}, "shifts": [{"from": "the substrate's own line", "eV": {"r²SCAN": 0.1, "RPBE": 0.13, "PBEsol": 0.14}, "initial-state_part_in_r²SCAN_eV": 0.19, "final-state_part_in_r²SCAN_eV": -0.09}], "in_r²SCAN": {"bader_charge_without_and_with_the_hole_e": [0.37, -1.01], "correction_for_the_hole's_images_already_included_eV": 0.0}}], "agreement_of_the_functionals": {"shifts_whose_sign_they_agree_on": 3, "shifts_whose_sign_they_disagree_on": 0, "other_shifts_within_0.1_eV_of_zero_in_one_or_more": 1, "their_mean_span": "0.10 eV, or 6% of the shifts' mean size"}, "clean_face's_top_atoms'_binding_energies_in_r²SCAN_eV": ["Al bonded to 9 Al, 0.0 Å deep: 72.58", "Al bonded to 12 Al, 2.3 Å deep: 72.63"], "structure": {"about": "In Å, with z along the outward normal. The atoms with lines are numbered, and the rest of the species and the slab's nearest atoms follow.", "cell_ang": [[11.281, 0.0, 0.0], [-5.641, 9.77, 0.0], [0.0, 0.0, 22.0]], "atoms": ["B1 0.00 0.00 0.00", "B2 1.36 -0.19 1.10", "Al3 0.09 0.09 -2.17", "Al4 -1.39 2.68 -2.55", "H 0.62 -1.07 0.45", "H -1.05 0.12 0.56", "H 1.14 -0.20 2.27", "H 0.85 0.87 0.51", "H 2.47 -0.31 0.68", "H 0.08 2.08 -1.65", "Al -2.74 5.09 -2.52", "Al -4.16 2.65 -2.53", "Al -1.29 1.01 -4.79", "Al -2.75 3.47 -4.86", "Al -1.35 -2.28 -2.55", "Al 0.08 3.46 -4.82", "Al 1.52 -2.29 -2.57", "Al -2.74 0.21 -2.56", "Al 0.08 5.11 -2.55", "Al 2.90 0.21 -2.56", "Al 1.55 2.69 -2.55", "Al 0.08 -1.39 -4.81", "Al 1.46 1.02 -4.79"]}, "run_times": ["the ground state of a slab in VASP, in PBEsol and then RPBE and then r²SCAN (72 atoms): 448 s on 16 vCPUs (Intel Xeon).", "a core hole of a slab in VASP, in PBEsol and then RPBE and then r²SCAN, 4 runs (72 atoms): 388 to 566 s each on 16 vCPUs (AMD EPYC, Intel Xeon)."]}